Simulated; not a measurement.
{"film": "Cu", "face": "Cu(111)", "precursor": "Cu(acac)2", "co_reactants": ["Zn(C2H5)2"], "abbreviations": {"Hacac": "acetylacetone (enol), C5H8O2", "acac": "acetylacetonate, C5H7O2"}, "about": "A calculated cycle of thermal atomic layer deposition (ALD), in growth on one face of the film itself, so it says nothing of nucleation on another material. Its values are calculated, and use a measurement only where they say so. The precursor and the process may never have been tried, and volatility wasn't calculated. * marks an adsorbed species, (g) a gas and (s) a solid. Formulas show which atoms are joined, and no multiple bonds.", "caveat": "In rev-vdW-DF2's tests of this slab with Cl, CO and an adatom, a finer k-mesh than the energies' moved an energy of adsorption by up to 0.02 eV (1.4%), a wider cell (where the site was the same) by 0.03 eV (2.2%), and more held layers by 0.04 eV (3.0%), where the percentages are of those energies' mean size.", "series": ["Thermal ALD on Cu(111) with Zn(C2H5)2, in which the metal's precursor changes", "Thermal ALD on Cu(111) from Cu(acac)2, in which the co-reactant changes", "Thermal ALD from Cu(acac)2 and Zn(C2H5)2, in which the film or its face changes"], "conditions": "Cu(acac)2 at 10 Pa for 2 s, then Zn(C2H5)2 at 100 Pa for 10 s, each followed by 5 s in vacuum.", "method": {"slab": "The slab was cut from the crystal at rev-vdW-DF2's lattice (a = 3.608 Å), and is 6.2 Å thick, with its lowest 50% of atoms held.", "dft": "Plane-wave PAW DFT in our DFT code. Each adsorbed fragment and each step was calculated alone on a slab about 11 to 14 Å wide. Learned potentials proposed poses and paths, and rev-vdW-DF2 gave the structures and the adsorbates' harmonic vibrations. r²SCAN+rVV10, optB88-vdW and RPBE are single points on those. optB88-vdW is close kin to rev-vdW-DF2, so their agreement shows little. RPBE has no dispersion, and can leave a molecule unbound on those structures, which acts as a false barrier to its landing, so its kinetics means little for bulky precursors.", "network": "The steps were listed by rule: the loss of each ligand, the scissions of small fragments, chosen transfers of H and of ligands, and the ways to volatile products. A step outside that list may be faster. A metal complex or silane that any of our cycles doses is taken only in the pose in which it lands, even where a step makes it on the face. Some have a form that is lower by 0.2 to about 2 eV, so such a step can be far too slow. A larger ligand breaks down only by the one or two routes that a rough search with the learned potential PET-MAD found easiest, and takes H in one order. That choice matters: for one Ru precursor, adding other cycles' carbon fragments cut the growth 7 to 600 times, and the precursor's own deposition thousands of times. The co-reactant by itself runs on all this cycle's steps, which depend on the precursor's ligands, so its own deposit, and whether growth counts as self-limited, can differ greatly between cycles on one face.", "rates": "Harmonic transition-state theory, on the adsorbates' own modes less a saddle's lowest, with those under 50 cm⁻¹ raised to that, and ideal gases with their full entropy. There's no tunnelling, and equivalent paths count once. Diffusion and a molecule's landing in its adsorbed state are assumed to have no barrier. An atom joins or leaves a solid, with no barrier, as a bare adatom. On a flat face a lone one usually lies well above the solid, so the last ligand may leave more easily at a real step or island. A metal atom can also do so with one of the face's O, as at a kink, and in a further run with one halogen. Either can give etching, which may or may not be real. Where DFT's layers of a compound film's own elements, or of Al or Zn, gather into islands, atoms also pass straight between those and the solids, which can speed etching as well as growth, though a step's values are a lone adatom's. Other atoms first have to leave theirs.", "simulation": "Our own mean-field rate equations, with 15 sites a nm² and nothing fitted to measurements, ran from the clean face for up to 100 cycles. Residues can go on building up for thousands, so even a growth that isn't marked as still changing may later fall, or stop. By-products never return, one with a metal, Si or B but no C or H leaves no faster than its vapour pressure in that functional allows (where it isn't also a reactant, and the calculated solids and 100 Pa of O2 can make it up; RPBE's is often many powers of ten above the others', and can give false etching), and the face keeps its structure. In a cycle, residues stay on top and block the face, and a solid that their chemical potentials favour is only noted. The precursor was also run by itself, on the steps that all its cycles on this face share, and once more with its metal's carbides, nitrides, oxides and phosphides free to grow and one atomic layer of the film within reach. Any carbon of its own can also become graphite, with no barrier, in a third such run, and in no other. In those three its own O, and its N except on a nitride, are crowded as its other fragments are. No other solid has a surface of its own, so the model can miss the growth of an oxide that ends a real window. The cycles ended sooner only where they repeated exactly, or were very slow to integrate. Any others are marked as still changing if their deposit varied by over 5% plus 0.005 atoms a nm² in the last 30, unless they swing. A swing's mean can depend on the time steps. Bare foreign adatoms that are under 1e-20 a site name no solid, unless the face also holds islands of them, or bare carbon chains.", "crowding": "A fragment's binding weakens as in DFT's layers of it, or of one with the same two or more atoms other than H, and steeply beyond the densest, which a small cell can make too sharp for a large ligand. Any other, and NH3, is raised by the layer's spreading pressure times its van der Waals footprint, and if it's volatile by at most its binding. Any attraction in DFT's layers is left out, unless single atoms gather into islands. A gas with a calculated vapour pressure counts as volatile above 1e-4 Pa, a sharp switch that can itself start or stop the growth. Only this cycle's own layers lend their curves, so another cycle on this face may crowd the same fragment differently. A molecule that may lie on top of the layer takes almost no room, so one that evaporates slowly can pile up past a layer. A metal complex's saddle is raised as its reactants are, and any other by the mean of its two sides. There are no hydrogen bonds between unlike species, so NH3 and H2O are hindered too much. In 5678 of our rev-vdW-DF2 calculations of a fragment or a saddle in a layer of another, made after this rule was chosen, the mean rise was 0.52 eV, and 0.80 eV by this rule, whose mean error was 0.50 eV (77% of the rises' mean size). 40% of those layers were of O, CO, Cl or F, and 75% on pure metals. A full layer can jam, since a step's products need their whole size in it, which can give a false lack of growth. Growth can be very sensitive to those sizes: making one residue 7% smaller cut one cycle's a hundredfold, and giving fragments that differ only in H their own sizes, in place of one, moved some onsets by over 200 K, in several functionals alike. The model also assumes that H crowds only H, that bare metal atoms crowd only each other, that a co-reactant's own O, N, halogen, Si, B, Al or Zn species crowd only each other (but for O beside a halide or oxide precursor), and that all the rest crowd each other. In DFT's layers those groups do crowd each other. The assumption stands in for a real layer's defects and for reactions on top of it, so the groups' amounts can add up to more than a real face holds. One further run has a single group. Where a layer was calculated in two cells, and its lone fragment binds more strongly in the wider one than in the narrower, that gain is left out, as is any smaller repulsion."}, "checks_against_measurements": ["This model missed our pass mark against published processes (70% of each outcome right, and temperatures within 50 K, better than guessing their median and 75% in order). So did an earlier version, whose cases guided its changes. It ran at its own doses, on flat faces, and is fitted to no case, but wasn't built blind to any. Growth counted, self-limited or not, at any temperature that the paper tried, unless one foreign solid stayed favoured. The figures are rev-vdW-DF2's. Its new cases are too few for a pass. Of 6 processes that grew the metal, it grew it in 3, but all of those are just old cases with one more dose. In 6 that grew an oxide or a nitride, it grew no metal, but nothing else either. For 7 precursors, its temperatures of decomposition were a mean 219 K from the published ones (42% of the absolute temperature; +162 K with its sign), or 120 K (23%; +40 K) if their carbon can become graphite, against 85 K for guessing their median. Many of the published ones are only upper bounds, and one is disputed. On the old cases, which are no test of the changes, it grew the metal in 19 of the 24 that did (RPBE in 4, and rev-vdW-DF2 in 2 if every adsorbate crowds every other), and wrongly in 3 of the 11 that didn't. It was off by 78 K (16%; +58 K) in 18 lowest reported temperatures of growth, against 47 K for guessing, and by 267 K (50%; +255 K) in 8 of decomposition, or 126 K (24%; +37 K) with graphite, against 86 K. Temperatures outside 50 to 650 °C count as those ends, and without graphite 9 of the 15 precursors didn't decompose below 650 °C. Most of the processes that grew the metal burn the ligands of Ru, Rh or Ir, and none confirms the model's growth from a chloride, or of a silicide or an aluminide.", "The model also missed our pass mark on published processes for Co, Cu, Ni, Pt, W and four nitrides, with no silicide or aluminide among them. They were listed beforehand, but the model was then changed after runs on closely related cycles, and a few weren't calculated. In rev-vdW-DF2 it grew the metal in 13 of 15 that did (7 if every adsorbate crowds every other, and 4 in RPBE), though two of those were only a Cu precursor's own decomposition. The count stayed at 13 until more of nitrogen's steps were added, which made it 14, but that came after these results had been seen, so the gain is no test. It grew the metal in just 2 of 12 more that had been set aside as poorer tests. It grew a conducting nitride in 2 of 10 that did, and only from 450 °C. Of 28 that gave an oxide, another nitride or nothing, it wrongly grew the conductor in 11 (4 with that crowding), and nothing in 14. With O₂ or O₃ as the only co-reactant, all 12 processes of Co, Cu, Ni and W really gave oxides, but it gave the metal in 7. It was off by a mean 122 K (23% of the absolute temperature; +89 K with its sign) in 11 lowest reported temperatures of growth, most of all on the nitrides, against 79 K for guessing their median. In 11 temperatures of decomposition, many only bounds and none on Cu or Ni, it was off by 264 K (51%; +264 K), or 135 K (26%; +84 K) with graphite, against 66 K. Those figures count as 650 °C the 2 that didn't grow below that, and the 7 that didn't decompose (1 with graphite).", "Against the tabulated enthalpies of 26 whole reactions of 12 precursors (halides, carbonyls and RuO₄), for each molecule of precursor, the mean absolute error was 1.57 eV (47% of the mean size) in rev-vdW-DF2, 1.59 (47%) in r²SCAN+rVV10, 1.94 (57%) in optB88-vdW and 1.76 (52%) in RPBE. Every one was too far uphill in every method, so the methods' spread doesn't show this error. VASP repeated three of them in all but RPBE, and was a further 0.05 to 0.36 eV uphill (2% to 13% of the error). In rev-vdW-DF2, 93 differences between them of over 0.3 eV (5.1 on average) were 15% off, and 95% had the right sign. So rev-vdW-DF2 missed our pass mark (0.5 eV and 15%). For 3 that burn two precursors' ligands, the mean absolute error was 5.53 eV (8.9% of the mean size) in rev-vdW-DF2, 4.46 (7.1%) in r²SCAN+rVV10, 5.67 (9.1%) in optB88-vdW and 4.88 (7.8%) in RPBE. So rev-vdW-DF2 missed our pass mark (the same).", "Against 15 barriers of small molecules on Ru, Rh, Ir and NiAl, derived from measurements (three are those of functionals that match molecular beams, one of them RPBE), the mean absolute error was 0.41 eV (46% of the mean size) in rev-vdW-DF2, 0.50 (55%) in r²SCAN+rVV10, 0.35 (39%) in optB88-vdW and 0.16 (18%) in RPBE. On average rev-vdW-DF2 put the 7 from the gas 0.56 eV (77%) too low, the 5 splittings on the surface 0.29 eV (31%) too low and the 3 recombinations 0.28 eV (22%) too high. In rev-vdW-DF2, 29 differences between them of over 0.2 eV (0.87 on average) were 58% off, and 86% had the right sign. So rev-vdW-DF2 missed our pass mark (0.2 eV and 25%, with differences under 50% off and 85% right in sign). RPBE met it. Trends between faces are barely tested. No measured case had a halogen, a precursor or a large ligand, or was on Mo or a silicide.", "Against 9 binding energies of H, O and small molecules on Ru, Rh and Ir, derived from measurements, the mean absolute error was 0.33 eV (29% of the mean size) in rev-vdW-DF2, 0.49 (43%) in r²SCAN+rVV10, 0.33 (29%) in optB88-vdW and 0.29 (25%) in RPBE. In rev-vdW-DF2, all of them were too strong. RPBE's error is mostly that of NH₃ and two alkanes, which it binds too weakly or not at all. In rev-vdW-DF2, 7 differences between them of over 0.2 eV (0.61 on average) were 25% off, and 100% had the right sign. So rev-vdW-DF2 missed our pass mark (0.2 eV and 25%, with differences under 50% off and 85% right in sign). Trends between faces are barely tested. No measured case had a halogen, a precursor or a large ligand, or was on Mo or a compound."], "this_network": {"fragments": 58, "steps": {"with a saddle": 82, "with an estimated top": 1, "dropped, since a fragment of theirs falls apart by itself": 1}, "layers": 13}, "how_steps_are_given": "Each functional's list is the reaction energy and the barrier (electronic, in eV), and log10 of the rate constant per second at 200, 300 and 400 °C. All are for the bare face, and count from reactants that lie apart, so crowding changes them. A rate is the constant times each reactant's coverage, and a landing's is for one site at its dose's pressure. The bonds and the prefactor are rev-vdW-DF2's, and the prefactor goes with the electronic barrier at 300 °C. The lists of fastest steps rank only scissions, chosen transfers and desorption, and not additions or most other reverse steps, which may be faster.", "cycle": {"simulation": "rev-vdW-DF2's at 200 °C", "outcome": "self-limited growth", "its last cycle's balance for each Cu atom, to two figures, without traces but with side reactions, which an endless supply of gas can make huge": "Cu(acac)2(g) + 1400 Zn(C2H5)2(g) → Cu(s) + 0.66 Zn(C2H5)(acac)(g) + 1400 Zn(g) + 0.67 Hacac(g) + 0.67 CH3C(CH2)OH(g) + 0.67 CH2CO(g) + 2200 C2H4(g) + 710 C2H6(g) + 730 H2(g)", "route": "One closed route along that cycle's net flows, for one unit of Cu. Others run beside it, so its net reaction needn't be the balance.", "net": {"reaction": "Cu(acac)2(g) + Zn(C2H5)2(g) → Cu(s) + Zn(g) + Hacac(g) + CH3C(CH2)OH(g) + CH2CO(g) + 2 C2H4(g)", "electronic energy, and free energy at 200, 300 and 400 °C with each gas at 1 bar, in eV": {"rev-vdW-DF2": [2.71, -0.33, -0.91, -1.48], "r²SCAN+rVV10": [3.65, 0.61, 0.03, -0.54], "optB88-vdW": [2.78, -0.26, -0.84, -1.41], "RPBE": [2.18, -0.86, -1.44, -2.01]}, "agreement": "The functionals disagree on the sign at 300 °C, where they differ by up to 1.47 eV, or 183% of its mean size.", "by_other_methods": {"about": "Enthalpy at 298 K, partly from measurement. The gases and the solid's free atoms are in each method, in Gaussians, with rev-vdW-DF2's vibrations. The atoms condense by their elements' measured enthalpies of sublimation (CRC Handbook, 2000), and a compound forms from its elements in rev-vdW-DF2. It has no spin–orbit coupling, whose lowering of a heavy atom would put deposition further downhill. No rate or simulation uses it. Against the tabulated enthalpies of 12 reductions of gaseous halides and oxides by H₂, the mean absolute error was 0.46 eV (20% of the mean size) in ωB97M-V, 0.55 (23%) in ωB97M(2) and 0.35 (15%) in CCSD(T). So ωB97M-V missed our pass mark (0.5 eV and 15%). On the 26 reactions by which the slabs' methods were checked, the mean absolute error was 0.72 eV (21% of the mean size) in ωB97M-V, 0.85 (25%) in ωB97M(2) and 0.32 (9.4%) in CCSD(T). On the 3 that burn ligands, the mean absolute error was 1.68 eV (2.7% of the mean size) in ωB97M-V, 1.68 (2.7%) in ωB97M(2) and 0.32 (2.1%) in CCSD(T) (on the 1 that gave a value). No scored case had Rh or Ir.", "enthalpy_at_25_°C_eV": {"ωB97M-V": 2.86, "ωB97M(2)": 2.92}}}, "doses": [{"dose": "Cu(acac)2", "sum": "Cu(acac)2(g) → Cu(s) + Hacac(g) + CH3C(CH)O* + CH2CO(g)", "steps": [{"step": "Cu(acac)2(g) → Cu(acac)2*", "rev-vdW-DF2": [-1.55, 0.0, 3.7, 3.7, 3.6], "r²SCAN+rVV10": [-2.0, 0.0, 3.7, 3.7, 3.6], "optB88-vdW": [-1.8, 0.0, 3.7, 3.7, 3.6], "RPBE": [0.94, 0.94, -11.4, -9.6, -8.2]}, {"step": "Cu(acac)2* → Cu(acac)* + acac*", "rev-vdW-DF2": [-0.04, 0.1, 11.4, 11.6, 11.7], "r²SCAN+rVV10": [-0.05, 0.1, 11.4, 11.6, 11.8], "optB88-vdW": [0.02, 0.11, 11.3, 11.5, 11.7], "RPBE": [-0.54, 0.0, 13.0, 13.1, 13.1], "bonds_at_the_saddle": "Cu–O 2.41 Å", "log10_prefactor": 12.5}, {"step": "Cu(acac)* → Cu* + acac*", "rev-vdW-DF2": [0.57, 0.67, 5.7, 7.0, 7.8], "r²SCAN+rVV10": [0.52, 0.65, 5.9, 7.1, 7.9], "optB88-vdW": [0.53, 0.62, 6.3, 7.4, 8.2], "RPBE": [0.96, 1.08, 1.3, 3.3, 4.7], "bonds_at_the_saddle": "Cu–O 2.54 Å", "log10_prefactor": 12.8}, {"step": "acac* → CH3C(O)CHC(CH2)O* + H*", "rev-vdW-DF2": [0.44, 1.16, 1.4, 3.2, 4.5], "r²SCAN+rVV10": [0.18, 1.05, 2.5, 4.1, 5.3], "optB88-vdW": [0.57, 1.29, -0.1, 2.0, 3.5], "RPBE": [0.95, 1.57, -3.0, -0.4, 1.4], "bonds_at_the_saddle": "C–H 1.68 Å", "log10_prefactor": 13.4}, {"step": "CH3C(O)CHC(CH2)O* → CH3C(CH)O* + CH2CO*", "rev-vdW-DF2": [1.32, 1.32, 0.9, 3.3, 5.0], "r²SCAN+rVV10": [1.51, 1.53, -1.4, 1.4, 3.3], "optB88-vdW": [1.31, 1.31, 1.2, 3.5, 5.2], "RPBE": [0.72, 0.98, 4.5, 6.2, 7.5], "bonds_at_the_saddle": "C–C 2.54 Å", "log10_prefactor": 14.9}, {"step": "acac* + H* → Hacac*", "rev-vdW-DF2": [-0.1, 0.94, 4.2, 5.8, 7.0], "r²SCAN+rVV10": [0.28, 1.18, 1.6, 3.7, 5.2], "optB88-vdW": [-0.1, 0.99, 3.6, 5.4, 6.6], "RPBE": [-0.41, 1.01, 3.3, 5.1, 6.4], "bonds_at_the_saddle": "O–H 1.42 Å", "log10_prefactor": 14.1}, {"step": "Hacac* → Hacac(g)", "rev-vdW-DF2": [0.58, 0.58, 10.8, 11.7, 12.3], "r²SCAN+rVV10": [0.81, 0.81, 8.3, 9.7, 10.6], "optB88-vdW": [0.73, 0.73, 9.2, 10.4, 11.2], "RPBE": [-0.42, 0.0, 13.0, 13.1, 13.1], "log10_prefactor": 16.8}, {"step": "CH2CO* → CH2CO(g)", "rev-vdW-DF2": [0.39, 0.39, 12.1, 12.6, 13.0], "r²SCAN+rVV10": [0.55, 0.55, 10.4, 11.2, 11.8], "optB88-vdW": [0.42, 0.42, 11.7, 12.3, 12.7], "RPBE": [-0.16, 0.0, 13.0, 13.1, 13.1], "log10_prefactor": 16.0}, {"step": "Cu* → Cu(s)", "reaction_energy_eV": {"rev-vdW-DF2": -0.81, "r²SCAN+rVV10": -0.97, "optB88-vdW": -0.76, "RPBE": -0.7}}]}, {"dose": "Zn(C2H5)2", "sum": "Zn(C2H5)2(g) + CH3C(CH)O* → Zn(g) + CH3C(CH2)OH(g) + 2 C2H4(g)", "steps": [{"step": "Zn(C2H5)2(g) → Zn(C2H5)* + C2H5*", "note": "No minimum was found for Zn(C2H5)2*, whose pieces stand for it.", "rev-vdW-DF2": [-1.07, 0.0, 4.9, 4.8, 4.8], "r²SCAN+rVV10": [-1.48, 0.0, 4.9, 4.8, 4.8], "optB88-vdW": [-1.12, 0.0, 4.9, 4.8, 4.8], "RPBE": [-0.02, 0.0, 1.7, 1.9, 2.0]}, {"step": "Zn(C2H5)* → Zn* + C2H5*", "rev-vdW-DF2": [0.59, 0.95, 2.2, 3.9, 5.1], "r²SCAN+rVV10": [0.56, 0.9, 2.8, 4.4, 5.5], "optB88-vdW": [0.61, 0.96, 2.2, 3.9, 5.1], "RPBE": [1.05, 1.33, -1.8, 0.6, 2.3], "bonds_at_the_saddle": "Zn–C 2.39 Å", "log10_prefactor": 12.3}, {"step": "C2H5* → C2H4* + H*", "times": "2", "rev-vdW-DF2": [0.1, 0.73, 6.2, 7.4, 8.2], "r²SCAN+rVV10": [0.03, 0.69, 6.7, 7.8, 8.5], "optB88-vdW": [0.12, 0.81, 5.4, 6.7, 7.6], "RPBE": [0.2, 0.87, 4.8, 6.2, 7.2], "bonds_at_the_saddle": "C–H 1.56 Å", "log10_prefactor": 13.8}, {"step": "CH3C(CH)O* + H* → CH3C(CH)OH*", "rev-vdW-DF2": [0.12, 0.92, 4.2, 5.8, 7.0], "r²SCAN+rVV10": [0.33, 1.09, 2.3, 4.2, 5.6], "optB88-vdW": [0.12, 0.95, 3.8, 5.5, 6.7], "RPBE": [-0.05, 0.89, 4.4, 6.0, 7.2], "bonds_at_the_saddle": "O–H 1.50 Å", "log10_prefactor": 13.9}, {"step": "CH3C(CH)OH* + H* → CH3C(CH2)OH*", "rev-vdW-DF2": [-0.48, 0.81, 4.7, 6.2, 7.2], "r²SCAN+rVV10": [-0.31, 0.94, 3.3, 5.1, 6.3], "optB88-vdW": [-0.59, 0.83, 4.5, 6.0, 7.1], "RPBE": [-0.52, 0.81, 4.7, 6.2, 7.2], "bonds_at_the_saddle": "C–H 1.66 Å", "log10_prefactor": 13.3}, {"step": "CH3C(CH2)OH* → CH3C(CH2)OH(g)", "rev-vdW-DF2": [0.61, 0.61, 10.3, 11.3, 11.9], "r²SCAN+rVV10": [0.83, 0.83, 8.0, 9.4, 10.3], "optB88-vdW": [0.67, 0.67, 9.7, 10.8, 11.5], "RPBE": [-0.22, 0.0, 13.0, 13.1, 13.1], "log10_prefactor": 16.7}, {"step": "C2H4* → C2H4(g)", "times": "2", "rev-vdW-DF2": [0.43, 0.43, 11.6, 12.2, 12.6], "r²SCAN+rVV10": [0.66, 0.66, 9.1, 10.2, 10.9], "optB88-vdW": [0.43, 0.43, 11.6, 12.2, 12.6], "RPBE": [-0.23, 0.0, 13.0, 13.1, 13.1], "log10_prefactor": 16.0}, {"step": "Zn* → Zn(g)", "rev-vdW-DF2": [1.09, 1.09, 2.4, 4.3, 5.7], "r²SCAN+rVV10": [1.52, 1.52, -2.2, 0.6, 2.5], "optB88-vdW": [1.07, 1.07, 2.6, 4.5, 5.9], "RPBE": [0.68, 0.68, 6.8, 8.0, 8.8], "log10_prefactor": 13.9}]}]}, "competing_reactions": {"fastest_steps_of_each_reactant_and_ligand": {"Cu(acac)2*": [{"step": "Cu(acac)2* → Cu(acac)* + acac*", "values": "as above"}, {"step": "Cu(acac)2* + H* → Cu(acac)* + Hacac*", "note": "Its top is the highest of several saddles.", "rev-vdW-DF2": [-0.14, 0.66, 5.8, 7.0, 7.9], "r²SCAN+rVV10": [0.23, 0.85, 3.8, 5.3, 6.4], "optB88-vdW": [-0.08, 0.69, 5.5, 6.7, 7.6], "RPBE": [-0.96, 0.73, 5.1, 6.4, 7.4], "bonds_at_the_saddle": "Cu–O 2.03 Å, O–H 1.48 Å", "log10_prefactor": 12.8}, {"step": "Cu(acac)2* → Cu(acac)2(g)", "rev-vdW-DF2": [1.55, 1.55, 1.6, 4.4, 6.4], "r²SCAN+rVV10": [2.0, 2.0, -3.2, 0.4, 2.9], "optB88-vdW": [1.8, 1.8, -1.0, 2.2, 4.5], "RPBE": [-0.94, 0.0, 13.0, 13.1, 13.1], "log10_prefactor": 18.0}], "acac*": [{"step": "acac* → CH3C(O)CHC(CH2)O* + H*", "values": "as above"}, {"step": "acac* → CH3C(CH)O* + CH3CO*", "rev-vdW-DF2": [1.1, 1.28, -0.8, 1.4, 3.1], "r²SCAN+rVV10": [1.03, 1.26, -0.6, 1.6, 3.2], "optB88-vdW": [1.2, 1.38, -1.9, 0.6, 2.3], "RPBE": [1.09, 1.5, -3.2, -0.5, 1.4], "bonds_at_the_saddle": "C–C 2.19 Å", "log10_prefactor": 12.7}], "C2H5*": [{"step": "C2H5* → C2H4* + H*", "values": "as above"}, {"step": "C2H5* → CH3CH* + H*", "rev-vdW-DF2": [0.64, 1.13, 2.2, 4.0, 5.3], "r²SCAN+rVV10": [0.53, 1.09, 2.6, 4.4, 5.6], "optB88-vdW": [0.72, 1.21, 1.3, 3.3, 4.7], "RPBE": [0.73, 1.24, 1.0, 3.0, 4.5], "bonds_at_the_saddle": "C–H 1.83 Å", "log10_prefactor": 14.0}, {"step": "C2H5* → CH2* + CH3*", "rev-vdW-DF2": [1.02, 1.55, -2.9, -0.1, 1.8], "r²SCAN+rVV10": [0.8, 1.52, -2.6, 0.1, 2.0], "optB88-vdW": [1.1, 1.58, -3.2, -0.4, 1.6], "RPBE": [1.22, 1.67, -4.2, -1.2, 0.9], "bonds_at_the_saddle": "C–C 2.34 Å", "log10_prefactor": 13.5}]}, "the_precursor_alone": {"about": "One dose and purge of the precursor on the clean face at 400 °C, in rev-vdW-DF2's simulation.", "gases_given_off_less_taken_up_per_nm2": {"CH2CO(g)": 6.4, "Cu(acac)2(g)": -5.8, "Hacac(g)": 5.2, "H2O(g)": 2.4, "CH3CCH(g)": 2.2, "H2(g)": 0.94, "CO(g)": 0.016}, "left_on_each_nm2": {"CH3C(C)O*": 2.9, "CH2CC*": 1.2, "O*": 1.1, "CH3CC*": 0.085, "CH3C(CH)O*": 0.054}, "one_of_its_routes": "Cu(acac)2(g) → Cu(s) + 4/3 Hacac(g) + 2/3 CH3C(C)O* + 2/3 CH2CO(g)", "steps": [{"step": "Cu(acac)2(g) → Cu(acac)2*", "values": "as above"}, {"step": "Cu(acac)2* → Cu(acac)* + acac*", "values": "as above"}, {"step": "Cu(acac)* → Cu* + acac*", "values": "as above"}, {"step": "acac* → CH3C(O)CHC(CH2)O* + H*", "times": "2/3", "values": "as above"}, {"step": "CH3C(O)CHC(CH2)O* → CH3C(CH)O* + CH2CO*", "times": "2/3", "values": "as above"}, {"step": "CH3C(CH)O* → CH3C(C)O* + H*", "times": "2/3", "rev-vdW-DF2": [0.83, 1.45, -0.7, 1.8, 3.5], "r²SCAN+rVV10": [0.8, 1.48, -1.0, 1.5, 3.3], "optB88-vdW": [0.87, 1.5, -1.2, 1.3, 3.1], "RPBE": [0.86, 1.53, -1.5, 1.1, 2.9], "bonds_at_the_saddle": "C–H 1.86 Å", "log10_prefactor": 14.5}, {"step": "acac* + H* → Hacac*", "times": "4/3", "values": "as above"}, {"step": "Hacac* → Hacac(g)", "times": "4/3", "values": "as above"}, {"step": "CH2CO* → CH2CO(g)", "times": "2/3", "values": "as above"}, {"step": "Cu* → Cu(s)", "values": "as above"}]}, "by_thermodynamics": {"about": "Each reactant's most favourable overall reaction by itself or with the film, whatever its rate, among the calculated solids and this network's gases, by rev-vdW-DF2's free energy at 300 °C.", "Cu(acac)2": {"reaction": "Cu(acac)2(g) → Cu(s) + 9/2 C(s) + 2 CO2(g) + 7/2 CH4(g)", "electronic energy, and free energy at 200, 300 and 400 °C with each gas at 1 bar, in eV": {"rev-vdW-DF2": [-3.47, -6.43, -6.98, -7.52], "r²SCAN+rVV10": [-3.21, -6.17, -6.73, -7.27], "optB88-vdW": [-3.44, -6.4, -6.96, -7.5], "RPBE": [-3.61, -6.57, -7.13, -7.67]}, "agreement": "The functionals agree on the sign at 300 °C, where they differ by up to 0.40 eV, or 6% of its mean size."}, "Zn(C2H5)2": {"reaction": "Cu(s) + Zn(C2H5)2(g) → CuZn(s) + 3/2 C(s) + 5/2 CH4(g)", "electronic energy, and free energy at 200, 300 and 400 °C with each gas at 1 bar, in eV": {"rev-vdW-DF2": [-2.45, -3.23, -3.38, -3.52], "r²SCAN+rVV10": [-2.71, -3.5, -3.64, -3.78], "optB88-vdW": [-2.42, -3.21, -3.36, -3.49], "RPBE": [-2.02, -2.81, -2.95, -3.09]}, "agreement": "The functionals agree on the sign at 300 °C, where they differ by up to 0.69 eV, or 21% of its mean size."}}, "decomposition_in_the_gas": {"method": "Single points in Gaussian bases in our DFT code, on PBE0-D3(BJ) structures, for the single steps that a search with the learned potential OrbMol-v2 found likeliest. Saddles have transition-state theory's rates, and bonds that break without one a ceiling, from rejoining at every collision. The rates are for 10 Pa of the vapour in 100 Pa of N2, and are forward ones alone, so less is lost where the products rejoin. Surfaces, chains and routes of several steps aren't counted, and can be far faster. Against 5 measured rates of silanes' and aluminium alkyls' eliminations at high pressure, the rates were off by a mean factor of 18.1 in ωB97M-V, 19.8 in PBE0-D3(BJ) and 86.0 in r²SCAN-D4. As free-energy barriers, in ωB97M-V, 8 differences between them of over 0.2 eV (0.68 on average) were 29% off, and 100% had the right sign. So ωB97M-V missed our pass mark (tenfold, with differences under 50% off and 85% right in sign). No transition metal's rate was checked, nor the slowing at low pressure. These rates aren't in the simulation.", "Cu(acac)2": {"fastest_at_400_°C": "Cu(acac)2 → Cu(acac) + acac", "log10 of a ceiling on the calculated channels' forward rate per second at 200, 300 and 400 °C": {"ωB97M-V": [-11.2, -6.0, -2.1], "PBE0-D3(BJ)": [-11.6, -6.8, -3.0], "r²SCAN-D4": [-8.2, -4.2, -1.4], "ωB97M(2)": [-9.2, -4.1, -0.4]}}, "Zn(C2H5)2": {"fastest_at_400_°C": "Zn(C2H5)2 → Zn(C2H5) + C2H5", "doubts": ["The total lacks Zn(C2H5)2 → Zn(CH3CH) + C2H6, which has no rate but may be faster."], "log10 of a ceiling on the calculated channels' forward rate per second at 200, 300 and 400 °C": {"ωB97M-V": [-8.5, -4.7, -1.7], "PBE0-D3(BJ)": [-8.0, -4.0, -0.7], "r²SCAN-D4": [-6.4, -2.9, 0.0], "ωB97M(2)": [-8.7, -5.0, -2.1], "CCSD(T)": [-8.4, -4.7, -2.1]}}}}, "simulated_growth": {"about": "Simulated every 25 °C. Growth is the metal's atoms a nm² in the last cycle, and counts from 0.15. It's unlimited, as in chemical vapour deposition, if it's over 30 or if a dose of the precursor by itself still deposits over a quarter as much after 200 to 1,900 s of it, on the shared steps, which lack any traps or routes that this cycle's add. That deposit may then still be changing, by tenfold or more. What one reactant deposits otherwise is named at about that share, and etching is a net loss of the metal. Such rates assume an endless supply of gas. Self-limited growth needn't be saturated, since the cycle may clear the residues that stop a reactant by itself. A window is where growth is self-limited, the metal's share of the deposit is within 9 at.% of the film's, the precursor doesn't go on depositing with its residues, and no foreign solid is named. One is named only if it's favoured at the end of every dose (in unlimited growth, of the precursor's), among the elements and the incomplete set of compounds, nearly all binary, that were calculated. The face also has to hold over one atom a nm² of each of its foreign elements, even if only in whole ligands, so a solid may be favoured within a window too. Of several, the one that gains most for each of its atoms is named, though another may be more stable. Where the cycles swing, and no solid passes that test in all of them, one that passes it in over half of them is named. Wherever growth passed those tests as self-limited, up to five cycles were also run with the precursor's dose 100 times as long, and likewise with that of any co-reactant with Al or Zn. The precursor's part of a deposit is its metal, and that co-reactant's is all the rest. Unless that part was then under 4.5 atoms a nm², or under 7.5 times the usual growth, whole runs followed with the dose 10 and 100 times as long, and one that swings gives its mean. A rise from one length to the next is steep if each usual dose's length adds over 0.15 atoms a nm², and over a quarter of the usual growth. Growth doesn't count as self-limited where that part passes 45 atoms a nm² (80 for the precursor on a metal, with a co-reactant of Si or B, or with one of Al or Zn where the precursor alone deposits under 0.15) with or after a steep rise, even if it then levels off. Where the hundredfold dose gave under 45, but over 13.5 and over 22.5 times the usual growth, a dose 1,000 times as long was run too, which counts only if its own rise is steep. All those runs start from the clean face, which a longer dose can poison sooner, so a rise can be missed. The amounts are given up to 400 °C, and not for the further runs. All four functionals put every checked deposition from a halide, a carbonyl or RuO4 too far uphill, by about half of its enthalpy's mean size, so a lack of growth, or etching, may be false even where they agree.", "doubt": "As the precursor lands, a ligand already lets go of much of its hold on the metal, so its binding includes that, and its first barriers aren't those of the whole molecule. Whether a search finds such a form is partly chance, and can make similar precursors' binding differ by over 2 eV. The precursor's carbon has no sink in the model's main runs, so any that stays shuts the face, and limits the growth by assumption. A lack of deposition by the precursor alone, or a window's upper end, is therefore no sign that it's stable. In the other limit, if its carbon can also become graphite with no barrier, which may be too easy, the precursor alone first goes on depositing at 450 °C in rev-vdW-DF2. Only bare C atoms and chains become graphite, so any other fragments can jam the face, and delay that by over 100 K. Zn leaves as fast as its vapour pressure in the model allows at 100 °C in rev-vdW-DF2; 200 to 650 °C in r²SCAN+rVV10. That rate is an upper bound, and the pressure can be several powers of ten off, so any etching, onset or end of growth there is unsure. At 300 °C in r²SCAN+rVV10 the cycles don't settle, but swing, and their mean is given. Such swings need the model's uniform layer, and may not be real.", "rev-vdW-DF2": {"outcomes": {"50 to 125 °C": "self-limited growth", "150 to 175 °C": "self-limited growth, with solid ZnO favoured", "200 to 300 °C": "self-limited growth", "325 to 500 °C": "self-limited growth, with solid C favoured", "525 to 650 °C": "self-limited growth"}, "°C": [100, 150, 200, 250, 300, 350, 400], "Cu in a cycle": [4.1, 2.7, 4.9, 5.5, 5.5, 5.5, 5.8], "Cu from the precursor alone, with no sink for its carbon": [0, 0.023, 0, 0, 0, 0.013, 0], "Cu from the precursor alone, if its residues can form solids, and its carbon graphite, with no barrier": [0, 0.023, 0, 0, 0, 0.013, 0], "C left in broken ligands by its first dose": [0.7, 4.1, 11, 17, 17, 14, 13]}, "r²SCAN+rVV10": {"outcomes": {"50 °C": "growth, with solid Cu5Zn8 favoured; the co-reactant by itself, from the clean face, goes on depositing its own metal", "75 °C": "growth, off the film's composition, with solid Cu5Zn8 favoured; the co-reactant by itself, from the clean face, goes on depositing its own metal", "100 to 150 °C": "the cycles deposit an excess of the co-reactant's metal, off the film's composition, with solid Cu5Zn8 favoured; the co-reactant by itself, from the clean face, goes on depositing its own metal", "175 to 250 °C": "the cycles deposit an excess of the co-reactant's metal, off the film's composition, with solid ZnO favoured; the co-reactant by itself, from the clean face, goes on depositing its own metal", "275 °C": "the cycles deposit an excess of the co-reactant's metal, off the film's composition, with solid Cu5Zn8 favoured; the co-reactant by itself, from the clean face, goes on depositing its own metal", "300 to 550 °C": "the cycles deposit an excess of the co-reactant's metal, off the film's composition, with solid C favoured; the co-reactant by itself, from the clean face, goes on depositing its own metal", "575 to 625 °C": "the cycles deposit an excess of the co-reactant's metal, off the film's composition; the co-reactant by itself, from the clean face, goes on depositing its own metal", "650 °C": "growth; the deposit rises steeply with a longer dose of Zn(C2H5)2, to several layers"}, "°C": [100, 150, 200, 250, 300, 350, 400], "Cu in a cycle": [3.2, 3.2, 2.3, 2.8, 4.2, 4.7, 4.8], "Zn in a cycle": [88, 2100, 25000, 190000, 500000, 3500000, 8700000], "Cu from the precursor alone, with no sink for its carbon": [0, 0, 0.015, 0, 0, 0, 0.0055], "Cu from the precursor alone, if its residues can form solids, and its carbon graphite, with no barrier": [0, 0, 0.015, 0, 0, 0, 0.0079], "atoms from Zn(C2H5)2 alone, in one dose after a long exposure of the clean face": [90, 2100, 25000, 190000, 1000000, 4200000, 9100000], "where_the_layer_swings_from_cycle_to_cycle_so_that_the_last_ones'_mean_is_given": "300 °C", "C left in broken ligands by its first dose": [6.8, 13, 16, 13, 17, 17, 16]}, "optB88-vdW": {"outcomes": {"50 to 125 °C": "self-limited growth", "150 to 200 °C": "self-limited growth, with solid ZnO favoured", "225 to 325 °C": "self-limited growth", "350 to 525 °C": "self-limited growth, with solid C favoured", "550 to 650 °C": "self-limited growth"}, "°C": [100, 150, 200, 250, 300, 350, 400], "Cu in a cycle": [4.8, 2.5, 1.5, 5.0, 5.5, 5.5, 5.7], "Cu from the precursor alone, with no sink for its carbon": [0, 0.022, 0, 0, 0, 0.019, 0.014], "Cu from the precursor alone, if its residues can form solids, and its carbon graphite, with no barrier": [0, 0.022, 0, 0, 0, 0.022, 0.019], "C left in broken ligands by its first dose": [0.034, 0.45, 4.9, 16, 17, 15, 12]}, "RPBE": {"outcomes": {"50 to 650 °C": "no growth of Cu"}, "°C": [100, 150, 200, 250, 300, 350, 400], "Cu in a cycle": [0, 0, 0, 0, 0, 0, 0], "Cu from the precursor alone, with no sink for its carbon": [0, 0, 0, 0, 0, 0, 0], "Cu from the precursor alone, if its residues can form solids, and its carbon graphite, with no barrier": [0, 0, 0, 0, 0, 0, 0], "C left in broken ligands by its first dose": [0, 0, 0, 0, 0, 0, 0], "at_400_°C_where_the_cycles_give_no_growth": {"left_on_each_nm2": {}, "most_limiting_step": "Cu(acac)2* → Cu(acac)* + acac*, in the dose and purge of Cu(acac)2. Its barrier on the bare face is 0.00 eV. Made ten times faster both ways, it raises the growth a few cycles later from 8.5e-08 to 1.4e-07, the most of 48 tried that pile up no residue. Over the last 20 of 200 more cycles the mean growth is 1.4e-07 with that haste, and 8.5e-08 without."}}, "rev-vdW-DF2, if every adsorbate crowds every other": {"50 to 75 °C": "self-limited growth", "100 to 125 °C": "no growth of Cu", "150 to 175 °C": "self-limited growth", "200 °C": "self-limited growth, with solid ZnO favoured", "225 °C": "no growth of Cu", "250 to 650 °C": "self-limited growth"}}, "one_simulated_cycle": {"about": "Cycle 6 of rev-vdW-DF2's simulation at 200 °C, on each nm². Only the largest amounts are given.", "doses": [{"dose": "Cu(acac)2", "gases_given_off_less_taken_up": {"Cu(acac)2(g)": -4.9, "CH2CO(g)": 3.3, "Hacac(g)": 3.2, "Zn(g)": 2.7, "H2(g)": 0.01}, "left_after_its_purge": {"CH3C(CH)O*": 3.8, "Zn*": 3.5, "Zn(acac)*": 3.2}}, {"dose": "Zn(C2H5)2", "gases_given_off_less_taken_up": {"C2H4(g)": 11000, "Zn(C2H5)2(g)": -7000, "Zn(g)": 7000, "H2(g)": 3600, "C2H6(g)": 3400, "CH3C(CH2)OH(g)": 3.3, "Zn(C2H5)(acac)(g)": 3.2}, "left_after_its_purge": {"Zn*": 9.4, "CH3C(CH)O*": 0.52}}]}, "simulated_window_up_to_400_°C": {"rev-vdW-DF2": "50 to 125 and 200 to 300 °C", "r²SCAN+rVV10": "none", "optB88-vdW": "50 to 125 and 225 to 325 °C", "RPBE": "none", "agreement": "The functionals disagree on whether there is one.", "rev-vdW-DF2, if every adsorbate crowds every other": "50 to 75, 150 to 175 and 250 to 400 °C", "what the precursor's own deposition leaves of each window if its carbon can also become graphite with no barrier": {"rev-vdW-DF2": "50 to 125 and 200 to 300 °C", "optB88-vdW": "50 to 125 and 225 to 325 °C"}, "caveat": "Within rev-vdW-DF2's window, a long dose of the precursor by itself favours solid C. It might go on decomposing on that solid, which the model can't show, so a real window may end far lower.", "solids_within_a_cycle": "At 200 °C rev-vdW-DF2 favours solid ZnO after Cu(acac)2, by 0.36 eV an atom; and Cu5Zn8 after Zn(C2H5)2, by 0.05 eV an atom. The model keeps such atoms on top, for another dose to remove, so a real film may be less pure, or that solid.", "self-limited growth, without the window's other conditions": {"rev-vdW-DF2": "50 to 400 °C", "r²SCAN+rVV10": "none", "optB88-vdW": "50 to 400 °C", "RPBE": "none"}}}